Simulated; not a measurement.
{"formula": "Y2Cu7Al12", "space_group": "P-3", "property": "Bader charges", "method": {"name": "r²SCAN, with Bader's analysis of the density", "program": "our DFT code", "known_error": "In our tests on over 100 crystals, our DFT code's and VASP's mean charges of an element differed by 0.01 e in the median, and by about 0.3 e at most, in perchlorates, where our DFT code's match a calculation with all the electrons."}, "notes": ["Sites are numbered by element in the order of the structure's list, and are given only where an element's atoms differ by 0.05 e or more.", "A Bader charge is not an oxidation state: in a salt it's usually smaller, and in an alloy it also counts how the atoms share the space.", "Our own script averages the atoms' charges, and gives any maximum of the density on a bond between two like atoms of a non-metal or metalloid to those atoms.", "Electrons between the atoms, as in an electride, count as an atom's unless the density has a maximum there."], "values": {"mean_charges_e": {"Y": 1.67, "Cu": -2.67, "Al": 1.28}, "charges_of_unlike_sites_e": {"Cu1": -2.01, "Cu2": -2.78, "Al1": 1.23, "Al2": 1.33}, "mean_basin_volumes_Å3": {"Y": 15.9, "Cu": 25.6, "Al": 10.3}}, "structure": {"cell": {"a": 9.94, "c": 3.908}, "sites": [["Y", "2d", "1/3", "2/3", 0.2386], ["Cu", "1a", 0, 0, 0], ["Cu", "6g", 0.1214, 0.412, 0.743], ["Al", "6g", 0.05, 0.6166, 0.7479], ["Al", "6g", 0.1149, 0.8493, 0.2428]], "relaxed_in": "r²SCAN", "starting_structure": "a calculated one from the Alexandria database"}, "ground_state": {"method": "r²SCAN", "program": "our DFT code", "energy_above_hull_meV_per_atom": 64, "magnetic_order": "none"}, "run_times": {"this_property": ["Our DFT code, r²SCAN single point with Bader charges (21 atoms, 325 k-points): 24 s on 16 vCPUs (AMD EPYC)."]}}